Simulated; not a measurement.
{"material": "amorphous Hf₈₃Si₁₇ oxide", "nominal_atomic_percent": {"Hf": 27.67, "O": 66.67, "Si": 5.67}, "how_its_cells_were_made": "The learned potential PET-MAD-S 1.6 cooled 6 melts of about 101 atoms (starting temperature 4300 to 4500 K) at 94 to 99 K/ps, with its pressure corrected to DFT's, to 45% of their starting temperature, and then to 300 K in a few ps. VASP, in r²SCAN+rVV10 without spin, then relaxed each glass's atoms and volume at 0 K. Springs kept the hot anions from pairing. So fast a quench leaves more disorder than a real glass has, and the composition may really crystallise or unmix.", "cell": "Number 4 of 6. One cell's values scatter about the glass's.", "atoms_in_the_cell": {"Hf": 28, "O": 68, "Si": 6}, "structure": {"method": "A learned potential's quench, last relaxed in r²SCAN+rVV10 by our DFT code.", "cubic_cell_side_angstrom": 10.702, "positions_angstrom": {"Hf": [[4.91, 3.85, 9.54], [2.26, 6.21, 9.06], [5.02, 8.95, 9.56], [0.4, 8.95, 7.31], [7.32, 4.92, 6.79], [1.37, 10.41, 3.86], [7.8, 3.44, 0.49], [7.43, 8.85, 1.21], [6.63, 7.19, 4.48], [9.71, 6.58, 9.32], [9.36, 1.3, 6.45], [8.35, 3.53, 3.99], [4.65, 6.33, 7.15], [7.71, 8.93, 6.95], [4.06, 9.19, 5.88], [1.72, 2.32, 5.57], [10.49, 4.37, 7.01], [8.95, 0.51, 2.42], [6.69, 0.9, 8.57], [2.92, 4.15, 2.24], [5.6, 1.05, 1.65], [0.95, 5.2, 4.31], [10.48, 7.84, 1.49], [2.6, 0.3, 8.71], [10.6, 4.32, 0.75], [10.09, 0.63, 10.08], [5.23, 6.41, 0.82], [6.51, 0.53, 4.62]], "O": [[9.43, 9.99, 6.62], [3.99, 2.85, 5.47], [8.5, 3.29, 6.42], [1.7, 3.39, 0.59], [0.47, 9.51, 0.46], [9.25, 9.15, 2.46], [0.21, 2.45, 7.21], [2.69, 0.67, 4.79], [7.62, 5.31, 4.64], [4.73, 4.28, 3.22], [4.36, 7.53, 2.2], [6.39, 2.23, 10.19], [10.46, 6.9, 3.36], [8.52, 7.98, 4.99], [7.03, 10.35, 2.75], [6.94, 9.61, 8.72], [6.37, 7.71, 10.54], [8.5, 1.35, 4.35], [0.4, 6.28, 0.25], [9.75, 2.4, 0.28], [3.75, 2.22, 1.42], [3.51, 2.28, 9.61], [10.18, 3.85, 4.68], [5.0, 0.97, 3.45], [0.93, 4.87, 2.32], [7.34, 2.12, 2.05], [8.94, 4.86, 10.32], [0.27, 0.94, 5.22], [5.47, 2.47, 7.71], [6.44, 2.82, 4.7], [4.66, 0.11, 8.74], [8.77, 1.21, 8.64], [3.77, 4.95, 0.45], [8.94, 7.73, 0.21], [8.95, 4.12, 2.14], [0.58, 4.99, 8.78], [2.74, 6.89, 7.28], [10.61, 6.39, 5.79], [9.21, 8.05, 7.99], [6.08, 5.06, 8.36], [4.88, 0.43, 6.08], [2.67, 6.1, 3.52], [2.87, 8.76, 4.16], [6.87, 7.32, 2.45], [8.93, 5.48, 7.76], [5.73, 10.08, 0.55], [3.01, 9.52, 10.26], [2.45, 9.64, 7.13], [5.35, 4.91, 5.79], [0.4, 8.82, 5.1], [8.56, 10.63, 0.45], [6.24, 4.67, 0.39], [1.91, 8.09, 1.82], [0.53, 10.53, 8.52], [4.02, 7.12, 9.9], [1.6, 4.4, 6.09], [4.89, 8.38, 7.58], [2.85, 1.7, 7.25], [6.86, 6.95, 6.65], [4.69, 7.3, 5.22], [3.6, 4.82, 8.37], [7.31, 0.58, 6.62], [2.06, 3.33, 3.83], [1.56, 1.01, 10.45], [6.29, 9.23, 5.19], [0.79, 7.64, 8.81], [0.13, 0.75, 2.62], [2.53, 10.51, 2.06]], "Si": [[10.07, 7.58, 4.79], [4.37, 1.84, 6.69], [5.11, 3.75, 4.68], [2.05, 9.56, 0.89], [2.62, 2.14, 0.23], [3.01, 7.6, 3.03]]}}, "density": {"method": "The volume that VASP's r²SCAN+rVV10 gave after the learned potential's quench.", "known_error": "It was 4% from the measured density (root mean square) in 45 oxide glasses and dense films.", "g_per_cm3": 8.47}, "thermal_conductivity": {"method": "Calculated by the harmonic theory of Allen and Feldman, in r²SCAN+rVV10 without spin, by our plane-wave PAW DFT code. That relaxed the cell's atoms again at its volume, to 0.003 eV/Å, and found its force constants by perturbation theory, at 500 eV and Γ. They were interpolated to 4×4×4 wavevectors, with the long-ranged forces of the Born charges. A mode's diffusivity sums its couplings to the others by the heat flux, and we gave that sum's delta function a Gaussian's standard deviation of 1.2 meV, which is four spacings of the lower half of the modes. The modes have Bose–Einstein statistics, and the structure is frozen at every temperature. Anharmonicity, the long free paths of sound waves, any electrons' heat and a film's interfaces are left out.", "known_error": "It usually reads low, and it failed its check on films. For about 55 bulk oxide glasses at room temperature, it gave a median 0.8 of the measured value, and 0.65 to 1.1 for eight in ten. About a quarter of those were measured as diffusivities, which we multiplied by our own heat capacities. For 19 oxide and nitride films the median was 0.8 too, but that range was 0.5 to 1.6, and it predicted the changes between one laboratory's films no better than assuming none. In–Zn and In–Ga–Zn oxides read 0.45 to 0.75, and no oxide of Hf or Zr could be checked. Other temperatures are nearly unchecked, and the cold values can be much lower still, as Si₃N₄'s was at 100 K.", "at_300_k_w_per_m_k": 0.821, "along_x_y_and_z_at_300_k_w_per_m_k": [0.846, 0.85, 0.768], "by_temperature_w_per_m_k": {"100 K": 0.394, "150 K": 0.551, "200 K": 0.671, "250 K": 0.758, "300 K": 0.821, "400 K": 0.901, "500 K": 0.946, "600 K": 0.973}}, "dielectric_response": {"method": "Perturbation theory in r²SCAN+rVV10 by our DFT code, on a shifted 2×2×2 mesh, with the ions' part from the harmonic modes at Γ. One soft mode can dominate that part in a cell.", "known_error": "These weren't themselves checked against measurements. In 356 oxide cells both constants were a median 2% above those of a method in VASP, whose static constant erred by about 25% against measured oxides. That one was 1.6 to 1.8 times too high for five of nine films with much La or Zr, and only 0.4 to 0.6 of the four highest measured constants, those of Nb₂O₅, SrTa₂O₆, LaLuO₃ and a bismuth borate.", "electronic_dielectric_constant": 4.11, "static_dielectric_constant": 17.7, "mean_born_charges_e": {"Hf": 4.94, "O": -2.35, "Si": 3.59}}, "run_times": ["r²SCAN+rVV10 relaxation, perturbation theory with a field and Allen–Feldman sums in our DFT code (102 atoms): 864 s on 16 vCPUs (AMD EPYC)."]}